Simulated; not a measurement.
{"formula": "Bi2Sb2Te3Se3", "space_group": "R3m", "property": "lattice thermal conductivity", "of": {"temperature_K": 300}, "method": {"name": "the phonons' Boltzmann equation with three-phonon, four-phonon and isotope scattering, and wave-like tunnelling between branches, on forces from r²SCAN+rVV10", "program": "The DFT code, phono3py 4.13 and FourPhonon 1.3, with our own scripts for the force constants", "known_error": "In our test of r²SCAN+rVV10 near 300 K on 14 crystals of layers or chains, and none of molecules, it was typically a factor of 1.4 from the measured value, and mostly too high."}, "notes": ["Bi and Sb are ordered here on sites with like surroundings, over which a real sample may mix them at random. The conductivity is the ordered model's. Scattering by disorder is left out, so the disordered alloy's may be several times lower, above all where it mixes unlike masses.", "The conductivity is a mean over directions, for the perfect lattice as it is at 0 K, whether or not that survives to this temperature.", "The force constants were fitted to the forces in 142 randomly displaced supercells, with Born charges found by perturbation theory with r²SCAN.", "The strongest bonds set the cubic forces' share, which says little of a loosely held atom.", "The carriers' medians are weighted by the heat that each mode carries, and that of the free path needn't be the product of the other two. These medians follow whichever modes still carry the heat, so more scattering can raise them.", "Branches are counted from the lowest at each wavevector.", "The phonons' mesh has 1,089 wavevectors, and a listed mode's share of the heat is that of all its equivalent wavevectors together. The modes nearest Γ also stand for the longer waves that the mesh misses, so their shares, and those of the lowest frequencies, depend on the mesh.", "Tunnelling between branches is in the conductivity, and is left out of the shares of the heat and of the medians.", "An element's sites are numbered in the order in which the structure lists them.", "Wavevectors q are in the reciprocal axes of the conventional cell.", "The vibrations are calculated without spin–orbit coupling, which can shift them with such heavy atoms.", "The remaining notes are on the crystal's structure and ground state.", "The ground state's two gaps alone don't show whether spin–orbit coupling has inverted the bands.", "Without spin–orbit coupling, the gap in r²SCAN+rVV10 of a compound of Pb, Bi or Po can be far wider than the real one, as it is in PbTe and Bi₂Te₃.", "With spin–orbit coupling a gap in r²SCAN+rVV10 is usually too narrow, unless the bands are inverted, so it needn't be nearer the real one than the gap without."], "caution": "Some of these results are doubtful; see the notes after them.", "structure": {"cell": {"a": 4.212, "c": 60.521}, "sites": [["Bi", "3a", 0, 0, 0], ["Bi", "3a", 0, 0, 0.4959], ["Sb", "3a", 0, 0, 0.1018], ["Sb", "3a", 0, 0, 0.6058], ["Te", "3a", 0, 0, 0.1924], ["Te", "3a", 0, 0, 0.4069], ["Te", "3a", 0, 0, 0.9106], ["Se", "3a", 0, 0, 0.3023], ["Se", "3a", 0, 0, 0.6919], ["Se", "3a", 0, 0, 0.7984]], "relaxed_in": "r²SCAN+rVV10", "starting_structure": "a calculated one from the Materials Project"}, "values": {"conductivity_W_per_m_K": 1.5, "conductivity_by_axis_W_per_m_K": null, "isotopically_pure_conductivity_W_per_m_K": 1.5, "conductivity_in_100_nm_grains_W_per_m_K": 1.1, "frequency_below_which_heat_is_carried_in_100_nm_grains_cm-1": {"50%": 30, "90%": 107}, "percent_of_heat_by_the_lowest_three_branches_in_100_nm_grains": 41, "lattice_thermal_diffusivity_mm2_per_s": 1.1, "isochoric_heat_capacity_MJ_per_m3_K": 1.31, "heat_carriers": {"median_free_path_nm": 26, "median_speed_km_per_s": 1.4, "median_lifetime_ps": 18, "percent_of_heat_capacity_that_carries_half_the_heat": 1.2}, "frequency_below_which_heat_is_carried_cm-1": {"50%": 28, "90%": 94}, "percent_of_heat_by_frequency_cm-1": {"0 to 20": 31, "20 to 40": 38, "40 to 60": 11, "60 to 80": 6, "80 to 100": 3, "100 to 120": 5, "over 120": 5}, "percent_of_heat_by_branch": {"1": 20, "2": 16, "3": 12, "4": 6, "5": 16, "6": 8, "7 to 30": 23}, "modes_that_carry_the_most_heat": [{"branch": 3, "at": "q = (0, 0, 1/3)", "equivalent_wavevectors": 2, "frequency_cm-1": 4, "speed_km_per_s": 2.3, "lifetime_ps": 950, "percent_of_heat": 3.0}, {"branch": 5, "at": "q = (0, 1/11, 1/3)", "equivalent_wavevectors": 6, "frequency_cm-1": 26, "speed_km_per_s": 2.8, "lifetime_ps": 20, "percent_of_heat": 2.1}, {"branch": 5, "at": "q = (1/11, 0, 0)", "equivalent_wavevectors": 6, "frequency_cm-1": 27, "speed_km_per_s": 2.8, "lifetime_ps": 18, "percent_of_heat": 1.9}, {"branch": 1, "at": "q = (1/11, 0, 0)", "equivalent_wavevectors": 6, "frequency_cm-1": 13, "speed_km_per_s": 1.9, "lifetime_ps": 38, "percent_of_heat": 1.9}, {"branch": 1, "at": "q = (1/11, 0, 1/3)", "equivalent_wavevectors": 6, "frequency_cm-1": 12, "speed_km_per_s": 1.8, "lifetime_ps": 46, "percent_of_heat": 1.8}, {"branch": 5, "at": "q = (0, 1/11, 2/3)", "equivalent_wavevectors": 6, "frequency_cm-1": 26, "speed_km_per_s": 2.8, "lifetime_ps": 22, "percent_of_heat": 1.8}, {"branch": 5, "at": "q = (1/11, 0, 1/3)", "equivalent_wavevectors": 6, "frequency_cm-1": 28, "speed_km_per_s": 2.7, "lifetime_ps": 19, "percent_of_heat": 1.7}, {"branch": 1, "at": "q = (0, 1/11, 1/3)", "equivalent_wavevectors": 6, "frequency_cm-1": 14, "speed_km_per_s": 1.9, "lifetime_ps": 32, "percent_of_heat": 1.5}], "heat_capacity_weighted_anharmonic_linewidth_percent_of_frequency": 3.7, "cubic_forces_at_classical_thermal_displacements_percent_of_harmonic": 20, "four_phonon_percent_of_heat_carrying_phonons_scattering": 7, "tunnelling_percent_of_conductivity": 14}, "ground_state": {"method": "r²SCAN+rVV10", "program": "dft", "energy_above_hull_meV_per_atom": 2, "magnetic_order": "none"}, "notes_on_the_results": {"notes": ["The values by direction aren't settled, since the mesh of phonons is too coarse for them.", "The conductivity would be 7% higher without four-phonon scattering, and 2% lower in the relaxation-time approximation.", "The grains' walls are taken to scatter every phonon. The conductivity in grains includes 0.18 W/(m K) of tunnelling, which was calculated again with the walls' scattering added to the modes' widths.", "Tunnelling isn't calculated again for the mean values without four-phonon scattering and with one isotope of each element, but is held at 0.20 W/(m K).", "By the fitted force constants, the lowest optical mode at Γ is 16 cm⁻¹, moving the atoms mostly perpendicular to c, with 38% of its kinetic energy on Bi (20% on Bi1 and 17% on Bi2), 25% on Te, 23% on Sb (12% on Sb2 and 11% on Sb1) and 15% on Se; and the lowest mode of the waves that double the cell, at q = (0, 0, 3/2), is 11 cm⁻¹, moving the atoms mostly perpendicular to c, with 35% of its kinetic energy on Bi (22% on Bi2 and 13% on Bi1), 30% on Te (14% on Te2 and 11% on Te1), 20% on Sb (15% on Sb1) and 15% on Se. Under 40 cm⁻¹ the fit can be off by tens of cm⁻¹, and can hide a weak instability. A mode can be low because its atoms are heavy, so these shares needn't show which atom is held most loosely.", "A separate calculation of its harmonic spectrum, by frozen waves, found no imaginary mode at its own wavevectors."]}, "run_times": {"this_property": ["Drawing of randomly displaced supercells: 2 s on 4 vCPUs (AMD EPYC).", "r²SCAN+rVV10 single point, 146 runs: from 17 s (30 atoms, 36 k-points) to 1.7 min (50 atoms, 32 k-points) on 16 vCPUs (AMD EPYC), summing to 1.7 h.", "r²SCAN DFPT permittivity and Born charges with their ground state (10 atoms, 169 k-points, further k-points of its own for the field's response): 7.4 min on 4 vCPUs (Intel Xeon 6975P-C).", "phono3py and FourPhonon, phonon Boltzmann transport with three-phonon scattering and randomly sampled four-phonon processes, after a fit of force constants to given forces (10 atoms, 1,089 three-phonon q-points): 4.9 min on 16 vCPUs (AMD EPYC).", "Together these used 29 vCPU-hours."]}}